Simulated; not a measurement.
{"formula": "Ti5NbIn2", "space_group": "I4/mmm", "property": "magnetic ground state among collinear orders", "method": {"name": "r²SCAN", "program": "dft", "known_error": "On metals with no moment on V to Ni or in an f shell in our tests, it told rightly whether a magnet has a net moment or is an antiferromagnet in 4 of 7, gave moments to 7 of 18 that have no magnetic order, and made weak magnets' moments several times too large. Its competing phases and elements may have used any of our builds. Put on one zero, their energies agreed within 0.13 meV per atom in nine of ten, but about one magnetic run in fifty ended in another state."}, "notes": ["The moments are spins alone, and a site's is that within a sphere whose radius is about 0.4 of its atom's shortest bond.", "A label such as Ti1 counts that element's sites, in the structure's order.", "r²SCAN can give a metal moments that are too large, or that the real one lacks, and can choose the wrong order."], "caution": "Some of these results are doubtful; see the notes after them.", "values": {"magnetic_order": "antiferromagnetic", "kind_of_order_is_decided_in_this_method": true, "net_moment_μB_per_formula_unit": 0.0, "site_moments_μB": {"Ti1": [1.07, -1.07], "Ti2": [0.39, -0.39], "Nb": [0.27, -0.27]}, "list_of_orders": [{"order": "the ground state's order (spins opposed in all of the Ti2–Ti2 pairs at 3.51 Å and none of the Ti1–Ti1 pairs at 4.74 Å)", "energy_meV_per_magnetic_atom": -26}, {"order": "spins opposed in half of the Ti1–Ti1 pairs at 4.74 Å (0.2 to 1.1 μB on only 3/5 of the Ti)", "energy_meV_per_magnetic_atom": -6.8}, {"order": "parallel spins (0.3 to 1.0 μB on Ti)", "energy_meV_per_magnetic_atom": 0}]}, "structure": {"cell": {"a": 4.755, "c": 12.987}, "sites": [["Ti", "2a", 0, 0, 0], ["Ti", "8g", 0, 0.5, 0.115], ["Nb", "2b", 0, 0, 0.5], ["In", "4e", 0, 0, 0.2505]], "relaxed_in": "r²SCAN", "starting_structure": "a calculated one from the Alexandria database"}, "ground_state": {"method": "r²SCAN", "program": "dft", "energy_above_hull_meV_per_atom": 17}, "notes_on_the_results": {"notes": ["By their coarse meshes of k-points, the list's energies can be several meV off.", "Spins are parallel out to 6.72 Å, and opposed in all of the Ti1–Ti1 pairs at 7.31 Å and in none at 9.51 Å. That leaves out the Ti atoms with smaller moments. The spins form alternating (001) layers, 6.5 Å apart.", "This is the lowest state found from five collinear starts. The list's distances and energies, per magnetic atom, are from rougher runs with fewer k-points, on the structure relaxed from parallel spins. With the two compared states relaxed and with the full k-points, this state lies 21 meV per magnetic atom below parallel spins. The list leaves out further states, from +30 up. The atoms that count as magnetic here are 1/5 of the Ti."]}}